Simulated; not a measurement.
{"formula": "Cd4TeSeS2", "space_group": "I-42m", "property": "Raman spectrum", "method": {"name": "harmonic modes at Γ, from force constants by displacements in r²SCAN+rVV10, and Born charges and Raman tensors by perturbation theory in r²SCAN, with Placzek's formula for a powder's areas at 532 nm and 300 K, off resonance", "program": "The DFT code, with our own scripts for the modes, their symmetries and their areas", "known_error": "In our tests on 40 insulators, half of 110 measured Raman lines were met within 1.4%, and nine in ten within 7%; the line of largest area was the one that is measured strongest in 8 of 10 crystals (whose spectra we took from memory), and no efficiency was set against a measured one."}, "notes": ["Strongest means of largest area. Widths aren't calculated, and a narrow line may stand taller.", "Only a few kinds of bond are examined in naming a mode's motion, so it may also stretch others.", "The values leave out spin–orbit coupling.", "The remaining notes are on the crystal's structure and ground state.", "Without spin–orbit coupling, a narrow gap in r²SCAN+rVV10 of a compound of Sb, Te, Hg or Tl can be too wide as well as too narrow.", "With spin–orbit coupling a gap in r²SCAN+rVV10 is usually too narrow, so it needn't be nearer the real one than the gap without."], "caution": "Some of these results are doubtful; see the notes after them.", "structure": {"cell": {"a": 6.09, "c": 12.104}, "sites": [["Cd", "8i", 0.2392, 0.2392, 0.3644], ["Te", "2a", 0, 0, 0], ["Se", "2b", 0, 0, 0.5], ["S", "4d", 0, 0.5, 0.25]], "relaxed_in": "r²SCAN+rVV10", "starting_structure": "a calculated one from the Alexandria database"}, "values": {"lines_allowed_by_symmetry": 14, "strongest_line_cm-1": 141, "strongest_line_percent_of_area": 35, "strongest_line_efficiency_1e-9_per_cm_per_sr": 260, "total_efficiency_1e-9_per_cm_per_sr": 740, "lines": [{"frequency_cm-1": 43, "symmetry": "E", "area_percent_of_strongest": null, "kinetic_energy_and_motion": "Cd 77%"}, {"frequency_cm-1": 52, "symmetry": "E", "area_percent_of_strongest": 4, "kinetic_energy_and_motion": "Cd 78%"}, {"frequency_cm-1": 60, "symmetry": "B2", "area_percent_of_strongest": 1, "kinetic_energy_and_motion": "Cd 66%, Te 21%"}, {"frequency_cm-1": 65, "symmetry": "B1", "area_percent_of_strongest": 2, "kinetic_energy_and_motion": "Cd 89%"}, {"frequency_cm-1": 128, "symmetry": "A1", "area_percent_of_strongest": 94, "kinetic_energy_and_motion": "Cd 100%"}, {"frequency_cm-1": 141, "symmetry": "A1", "area_percent_of_strongest": 100, "kinetic_energy_and_motion": "Cd 100%"}, {"frequency_cm-1": 153, "symmetry": "E", "area_percent_of_strongest": 4, "kinetic_energy_and_motion": "Te 61%, Cd 38%"}, {"frequency_cm-1": 153, "symmetry": "B2", "area_percent_of_strongest": 1, "kinetic_energy_and_motion": "Te 57%, Cd 39%"}, {"frequency_cm-1": 178, "symmetry": "E", "area_percent_of_strongest": 12, "kinetic_energy_and_motion": "Se 72%, Cd 23%; stretches Cd–Se"}, {"frequency_cm-1": 185, "symmetry": "B2", "area_percent_of_strongest": 3, "kinetic_energy_and_motion": "Se 70%, Cd 27%; stretches Cd–Se"}, {"frequency_cm-1": 243, "symmetry": "B2", "area_percent_of_strongest": 23, "kinetic_energy_and_motion": "S 91%; stretches Cd–S"}, {"frequency_cm-1": 246, "symmetry": "E", "area_percent_of_strongest": 30, "kinetic_energy_and_motion": "S 83%, Cd 15%; stretches Cd–S"}, {"frequency_cm-1": 261, "symmetry": "B1", "area_percent_of_strongest": 5, "kinetic_energy_and_motion": "S 89%; stretches Cd–S"}, {"frequency_cm-1": 271, "symmetry": "E", "area_percent_of_strongest": 8, "kinetic_energy_and_motion": "S 95%; stretches Cd–S"}], "optical_modes_by_where_symmetry_allows_them": {"Raman": "2A1 + 2B1", "Raman and infrared": "4B2 + 6E", "neither Raman nor infrared": "A2"}, "mean_electronic_permittivity": 6.34}, "ground_state": {"method": "r²SCAN+rVV10", "program": "dft", "energy_above_hull_meV_per_atom": 24, "magnetic_order": "none"}, "notes_on_the_results": {"notes": ["Its lines under 50 cm⁻¹ aren't counted among the strongest, in the shares or in the efficiencies. They lie close to the laser's own line, and their areas go nearly as the inverse square of an unsure frequency. As calculated, and in percent of the strongest line above 50 cm⁻¹, the area is 13 at 43 cm⁻¹.", "The line at 128 cm⁻¹ is 94% as strong as the strongest, so a small error could make them change places.", "In the vibration at 141 cm⁻¹, with the largest move of an atom taken as 0.1 Å, the first-order changes of length include +0.05 Å for Cd–S (2.56 Å long), −0.08 Å for Cd–Se (2.63 Å long) and −0.04 Å for Cd–Te (2.78 Å long).", "With a least direct gap of only 1.09 eV in r²SCAN+rVV10, the Raman strengths are rough, and in our test a gap of 1.2 eV gave ZnO the wrong strongest line. They grow fast as a gap narrows, so any error in the gap shows in them, and a laser of 2.33 eV that is near the real gap, or above it, gives other strengths, by resonance.", "Polar modes are given at their transverse frequencies, with only the Raman area that is scattered within about 15 cm⁻¹ of those. Their longitudinal and oblique waves scatter at other frequencies, up to 278 cm⁻¹, and are left out of the lines, the total and the shares.", "A separate calculation of its harmonic spectrum, by frozen waves, found no imaginary mode at its own wavevectors."]}, "run_times": {"this_property": ["r²SCAN+rVV10 finite-difference Γ-point phonons with their ground state (8 atoms, 5×5×5 k-mesh): 68 s on 16 vCPUs (AMD EPYC).", "r²SCAN DFPT permittivity and Born charges with their ground state (8 atoms, 5×5×5 k-mesh, 8×8×8 k-mesh for the density and further k-points of its own for the field's response): 65 s on 16 vCPUs (AMD EPYC).", "r²SCAN DFPT Raman tensors and χ⁽²⁾ with their ground state (8 atoms, 4×4×4 k-mesh, 9×9×9 k-mesh for the density and further k-points of its own for the field's response): 7.7 min on 16 vCPUs (AMD EPYC).", "Together these used 2.6 vCPU-hours."]}}